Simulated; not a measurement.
{"formula": "LaSc", "space_group": "P4/mmm", "property": "relaxed structure and formation energy", "method": {"name": "r²SCAN", "program": "dft", "known_error": "On alloys and other crystals with few anions or none in our tests, it missed measured formation enthalpies by 0.05 eV per atom and volumes by 1.5% on average. Its competing phases and elements may have used any of our builds. Put on one zero, their energies agreed within 0.13 meV per atom in nine of ten, but about one magnetic run in fifty ended in another state."}, "notes": ["A learned potential took the relaxation's first steps, and DFT finished it. No distortion of lower symmetry was looked for, except any that an order of spins or orbitals brings, so the crystal may be unstable against one.", "The hull is built from a list of measured and predicted phases of these elements, in the same method. Most of those were relaxed by a learned potential and then loosely by DFT, which in a few left the potential's cell as it was.", "In our tests the cohesive energies of 22 transition metals missed by 0.4 eV per atom on average, and a compound carries its elements' errors in proportion.", "The states at the Fermi level are averaged over about 0.1 eV.", "The formation energy is relative to double hcp La and hcp Sc (ferromagnetic in r²SCAN, unlike the real metal; the moments lower that metal by about 40 meV per Sc atom)."], "structure": {"cell": {"a": 3.814, "c": 4.236}, "sites": [["La", "1a", 0, 0, 0], ["Sc", "1d", 0.5, 0.5, 0.5]], "relaxed_in": "r²SCAN", "before_relaxation": {"source": "a calculated one from the Alexandria database", "space_group": "P4/mmm", "cell": {"a": 3.696, "c": 4.443}, "sites": [["La", "1a", 0, 0, 0], ["Sc", "1d", 0.5, 0.5, 0.5]]}}, "values": {"formation_energy_eV_per_atom": 0.07, "energy_above_hull_meV_per_atom": 70, "cohesive_energy_eV_per_atom": 3.91, "band_gap_eV": 0.0, "states_at_fermi_level_per_eV_per_atom": 1.11, "unenhanced_sommerfeld_coefficient_mJ_per_K2_per_mol_of_atoms": 2.62, "density_g_per_cm3": 4.95, "volume_Å3_per_atom": 30.81, "magnetic_order": "none", "dimensions_of_bonding": 3, "is_polar": false, "nearest_neighbours_Å": {"La–Sc": 3.43}, "neighbours": {"La": "8 Sc at 3.43 Å and 4 La at 3.81 Å", "Sc": "8 La at 3.43 Å and 4 Sc at 3.81 Å"}, "lowest_mixture_of_other_formulas": [{"formula": "La", "share_of_atoms": 0.5}, {"formula": "Sc", "share_of_atoms": 0.5}], "energy_above_that_mixture_meV_per_atom": 70}, "notes_on_the_results": {"notes": ["Another structure of this formula, one built by analogy with a form of LaY, in space group R3m, lies 12 meV per atom above the crystal.", "No lower state came from starting with parallel or opposed spins."]}, "run_times": {"relaxation_and_ground_state": ["The learned potential PET-MAD, first guess at the structure, which DFT may not use (2 atoms): 9 s on 4 vCPUs (AMD EPYC).", "r²SCAN single point, 14 runs: from 4 s (2 atoms, 864 k-points, light settings) to 8 s (4 atoms, 432 k-points, spin-polarised, light settings) on 4 vCPUs, summing to 83 s.", "r²SCAN relaxation, 3 runs (2 atoms): from 10 s (1,372 k-points, 6 steps) to 17 s (3,168 k-points, 8 steps) on 4 vCPUs (AMD EPYC), summing to 41 s.", "r²SCAN single point with band energies (2 atoms, 700 k-points, bands at 307 k-points): 5 s on 4 vCPUs (AMD EPYC).", "Together these used 9.2 vCPU-minutes."]}}